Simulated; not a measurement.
{"formula": "FeF3", "space_group": "Fd-3m", "property": "infrared spectrum", "method": {"name": "r²SCAN+U (U = 2.5 eV on Fe), from the harmonic vibrations at Γ and the Born charges, with those charges from Berry phases, and with the electronic permittivity in HSE06", "program": "dft", "known_error": "In our tests of r²SCAN on 200 measured infrared and Raman lines of 41 crystals, half of the frequencies were within 1.6% and nine in ten within 7%, soft ones worst, but no intensity was compared with a measurement; none of those tests was on a magnet."}, "notes": ["In our tests HSE06's electronic permittivity was 5% below the measured one in MnO, and 7 to 25% below PBEsol+U's in four oxides.", "By symmetry, the optical modes are A1g + Eg + 3T2g, seen in Raman spectra alone; 4T1u, seen in infrared spectra alone; and 2A2u + 2Eu + 2T1g + 3T2u, seen in neither.", "Only a few kinds of bond are examined in naming a mode's motion, so it may also stretch others.", "The magnetic order has less symmetry than the atoms, and the modes are averaged over its domains, so any splitting that it causes is left out.", "The lines are at their harmonic, transverse frequencies. Stability away from Γ wasn't calculated. Intensities are areas, averaged over directions and for a mole of the formula as it's written. A relative one has the largest as 100, and is null where symmetry forbids the line. Only the main shares of the kinetic energy are given.", "The remaining notes are on the crystal's structure and ground state.", "A real form can lie above another if it is made at high pressure or temperature. DFT can also misrank two forms, as r²SCAN puts rutile above anatase, and hcp Co above bcc.", "In our tests on five chlorides and bromides, the gap in r²SCAN with a U was up to 1.5 eV too narrow. We have tested no fluoride, whose gap may be several eV too narrow.", "r²SCAN+U can choose the wrong magnetic order, or give one to a crystal that really has none."], "caution": "The crystal's structure or ground state is in some doubt; see the notes after the results.", "values": {"infrared_active_lines": 4, "strongest_line_cm-1": 479, "its_intensity_km_per_mol": 975, "total_intensity_km_per_mol": 1759, "highest_polar_longitudinal_frequency_cm-1": 630, "lines": [{"frequency_cm-1": 96, "symmetry": "T2u", "relative_intensity": null, "raman_active": false, "kinetic_energy": "Fe 56%, F 44%"}, {"frequency_cm-1": 122, "symmetry": "Eu", "relative_intensity": null, "raman_active": false, "kinetic_energy": "F 71%, Fe 29%"}, {"frequency_cm-1": 135, "symmetry": "T1g", "relative_intensity": null, "raman_active": false, "kinetic_energy": "F 100%"}, {"frequency_cm-1": 173, "symmetry": "T2u", "relative_intensity": null, "raman_active": false, "kinetic_energy": "F 69%, Fe 31%"}, {"frequency_cm-1": 185, "symmetry": "T1u", "relative_intensity": 31, "raman_active": false, "kinetic_energy": "Fe 52%, F 48%"}, {"frequency_cm-1": 195, "symmetry": "T2g", "relative_intensity": null, "raman_active": true, "kinetic_energy": "F 100%"}, {"frequency_cm-1": 227, "symmetry": "Eg", "relative_intensity": null, "raman_active": true, "kinetic_energy": "F 100%"}, {"frequency_cm-1": 233, "symmetry": "T1u", "relative_intensity": 0, "raman_active": false, "kinetic_energy": "F 95%"}, {"frequency_cm-1": 298, "symmetry": "T2g", "relative_intensity": null, "raman_active": true, "kinetic_energy": "F 100%"}, {"frequency_cm-1": 308, "symmetry": "A2u", "relative_intensity": null, "raman_active": false, "kinetic_energy": "F 91%"}, {"frequency_cm-1": 346, "symmetry": "A1g", "relative_intensity": null, "raman_active": true, "kinetic_energy": "F 100%"}, {"frequency_cm-1": 406, "symmetry": "T1u", "relative_intensity": 49, "raman_active": false, "kinetic_energy": "Fe 74%, F 26%", "motion": "stretches Fe–F"}, {"frequency_cm-1": 411, "symmetry": "Eu", "relative_intensity": null, "raman_active": false, "kinetic_energy": "Fe 71%, F 29%", "motion": "stretches Fe–F"}, {"frequency_cm-1": 413, "symmetry": "T1g", "relative_intensity": null, "raman_active": false, "kinetic_energy": "F 100%", "motion": "stretches Fe–F"}, {"frequency_cm-1": 414, "symmetry": "A2u", "relative_intensity": null, "raman_active": false, "kinetic_energy": "Fe 91%", "motion": "stretches Fe–F"}, {"frequency_cm-1": 479, "symmetry": "T1u", "relative_intensity": 100, "raman_active": false, "kinetic_energy": "F 80%, Fe 20%", "motion": "stretches Fe–F"}, {"frequency_cm-1": 488, "symmetry": "T2u", "relative_intensity": null, "raman_active": false, "kinetic_energy": "F 87%", "motion": "stretches Fe–F"}, {"frequency_cm-1": 599, "symmetry": "T2g", "relative_intensity": null, "raman_active": true, "kinetic_energy": "F 100%", "motion": "stretches Fe–F"}]}, "structure": {"origin_choice": 2, "cell": {"a": 10.363}, "sites": [["Fe", "16c", 0, 0, 0], ["F", "48f", 0.3106, 0.125, 0.125]], "relaxed_in": "r²SCAN+U (U = 2.5 eV on Fe)", "starting_structure": "a measured one from the Crystallography Open Database"}, "ground_state": {"method": "r²SCAN+U", "program": "dft", "energy_above_hull_meV_per_atom": 31, "magnetic_order": "antiferromagnetic"}, "notes_on_the_results": {"notes": ["The Born charges, as means over directions and each element's atoms, are 3.66 for Fe and −1.22 for F. A line's dipole needn't follow from the mean Born charges, since their principal values run from 3.17 to 4.64 for Fe and from −2.44 to −0.53 for F. A flat surface's strongest phonon polariton, at which the permittivity is −1, lies at 580 cm⁻¹.", "The remaining notes are on the crystal's structure and ground state.", "The crystal lies 31 meV per atom above another structure of this formula, a measured one (COD 1000476) in space group R-3c.", "In its magnetic order, a distortion shifts atoms by up to 0.01 Å, which is averaged out in the structure that is given."]}, "run_times": {"this_property": ["r²SCAN+U finite-difference Γ-point phonons with their ground state (32 atoms, 36 k-points, spin-polarised): 21 min on 16 vCPUs (AMD EPYC).", "r²SCAN+U single point with Berry-phase polarisation, 13 runs (32 atoms, 48 k-points, spin-polarised): 2.3 to 5.3 min each on 16 vCPUs (AMD EPYC), summing to 59 min.", "HSE06 single point (32 atoms, 4 k-points, spin-polarised): 23 s on 16 vCPUs (AMD EPYC).", "HSE06 DFPT permittivity and Born charges with their ground state (32 atoms, 4 k-points, spin-polarised): 9.9 min on 32 vCPUs (AMD EPYC).", "Together these used 26 vCPU-hours."]}}